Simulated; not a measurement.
{"property": "adsorption energy", "adsorbate": "SiH2Cl2", "adsorbate_name": "dichlorosilane", "adsorbate_formula": "H2Cl2Si", "surface": "TiN(111), with a full layer of O in the places of the next N", "series": ["Adsorption of the chlorosilanes on TiN(111), with a full layer of O in the places of the next N, changing the number of Cl", "Adsorption of the disubstituted silanes, SiH2X2, on TiN(111), with a full layer of O in the places of the next N, changing the group X", "Adsorption of SiH2Cl2 on TiN(111), changing how the surface is ended"], "definition": "The energy of the slab with one adsorbate, less those of the relaxed clean slab and the free adsorbate, so that a negative one means binding. It has no zero-point, thermal or spin–orbit term.", "method": "Plane-wave PAW DFT, with a dipole correction and Gaussian smearing of 0.2 eV, extrapolated to none. r²SCAN+rVV10 relaxed the slabs at a cutoff of 570 eV with a shifted 2×2 mesh, and their energies are single points with a shifted 3×3 mesh. rev-vdW-DF2 and vdW-DF2 each relaxed the lowest structure and its references again, with no search of its own (so a looser form may be lower in it) and with the slab scaled to its own lattice, at 510 eV (570 for vdW-DF2). The free adsorbate is in a box, at Γ with 0.01 eV of smearing. The DFT code's cutoffs are the middle of a smooth edge, and its single points have its search for lower electronic states. The slab's runs have no spin.", "slab": "The slab was cut from the bulk crystal, with 7 atomic layers, of which 4 are Ti. The lowest 3 are held at the bulk's places. A held layer of O covers its back. Its cell has 48 Ti, 36 N and 24 O, and one adsorbate on one side, which is 1.08 per nm².", "search": "The learned potential PET-MAD with D3 and another learned potential proposed poses from 208 starts and 48 further moves. DFT took a few steps in 10 trials, and went on to relax 4. The search was for the whole molecule, and didn't look for its reactions, whose products may lie much lower. Starts were put in contact, so a barrier may lie between the gas and a structure here.", "known_errors": "This sort of face wasn't checked against measurements. On others r²SCAN+rVV10 mostly bound small adsorbates too strongly, with mean errors of 23% for atoms, radicals and CO on bare metals, 31% for other molecules there and 41% on bare conducting compounds. Against the RPA on its own structures, on Cu, Ru, Mo and TiN, r²SCAN+rVV10 bound molecules more strongly by 0.42 eV on average (44%, in 38 cases), and atoms and radicals by 0.45 eV (12%, in 17). rev-vdW-DF2 did so by 21% and 13%. In 70 random cases, two searches that were at least as thorough as this one differed by over 0.05 eV in five (by up to 1.2 eV, or about 50%), and in a sixth only one of them found a minimum with the molecule whole. So a lower structure is missed in a few per cent or more. In 25 cases, 1.3 to 2 times the area moved the energy by 0.02 eV on average (1%), and 0.19 at most. On ten metallic faces two more held layers moved CO's and O's energies by 0.06 eV on average (2%), and by 0.13 at most.", "notes": ["The full, ordered layer is an idealised ending."], "adsorption_energy_eV": {"r²SCAN+rVV10": -0.36, "rev-vdW-DF2": -0.31, "vdW-DF2": -0.35}, "agreement": "The 3 functionals agree on the sign. They span 0.05 eV, or 14% of r²SCAN+rVV10's value.", "in_r²SCAN+rVV10": {"geometry": {"about": "A bond here is a distance within 0.4 Å of the sum of two covalent radii, or 0.3 Å with H.", "binding": "No atom of it is within bonding distance of the surface, and it has no ordinary hydrogen bond.", "pair_that_comes_nearest_to_a_bond_ang": {"adsorbate Cl to surface Ti": 3.89}, "height_of_its_lowest_Cl_over_the_outermost_O_ang": 2.96, "its_most_changed_bonds_free_and_adsorbed_ang": {"Si–Cl": [[2.04, 2.042], [2.04, 2.042]], "Si–H": [[1.473, 1.473], [1.473, 1.473]]}, "largest_move_in_the_slab_but_for_H_ang": {"Ti": 0.01}, "shortest_distance_to_its_periodic_images_ang": 7.63}, "parts_of_the_energy_eV": {"straining_the_slab": 0.0, "straining_the_adsorbate": 0.0, "joining_the_two_in_those_shapes": -0.36}, "rVV10's_term_within_the_whole_eV": -0.27, "bader_charges_e": {"net_on_the_adsorbate's_atoms": 0.02}, "dipole_of_the_free_adsorbate_debye": 1.12, "work_function_clean_and_covered_eV": [5.64, 5.5], "d_band_centre_of_the_clean_site_from_the_fermi_level_eV": {"Ti": 0.69}, "vibrations": {"about": "Harmonic and unscaled. The slab is fixed. Modes against the surface are rough, and those under 100 cm⁻¹ aren't listed.", "free_per_cm": [2277, 2264, 956, 874, 713, 596, 584, 522, 186], "adsorbed_per_cm": [2279, 2264, 958, 861, 704, 600, 575, 520, 188], "change_of_zero_point_energy_on_adsorption_eV": 0.01}, "structure": {"about": "In Å, from the slab's nearest atom, with z along the outward normal.", "cell_ang": [[10.347, 0.0, 0.0], [-5.174, 8.961, 0.0], [0.0, 0.0, 30.0]], "adsorbate": ["Si 0.22 0.37 3.31", "H 0.42 0.71 4.73", "H 0.80 1.38 2.41", "Cl -1.79 0.25 2.96", "Cl 1.10 -1.44 2.96"], "nearest_atoms_of_the_slab": ["O 0.00 0.00 0.00", "O 2.59 1.49 0.00", "O 0.00 2.99 0.00", "O -2.59 1.50 -0.01", "O 2.59 -1.50 -0.01", "Ti 0.87 1.50 -0.94", "O 0.00 -2.99 0.00", "O -2.59 -1.50 0.00", "Ti 0.87 -1.48 -0.92", "Ti -1.72 0.01 -0.92"]}}, "as_the_other_functionals_relaxed_it": {"rev-vdW-DF2": {"lattice_longer_by_percent": 0.1, "distance_from_its_Cl_to_Ti_ang": 3.98}, "vdW-DF2": {"lattice_longer_by_percent": 2.5, "distance_from_its_Cl_to_Ti_ang": 3.87, "note": "Relaxed again without the adsorbate, its slab ended 0.02 eV below its first form in this functional, and its energies count from that lower one."}}, "orbital_levels_from_the_vacuum_eV": {"about": "An empty level within 1.2 eV of the vacuum is left out.", "r²SCAN+rVV10": {"free_adsorbate": {"highest_filled": -8.08}}}, "runs_below": "They are those on the slab with its adsorbate, and any that ran out of memory. The references' had like inputs, and are left out with their warnings. The first steps were stopped after six on purpose, which the DFT code can call a failure.", "run_times": ["relaxations with a learned potential, and not DFT (113 atoms): 17 s on one shared H100.", "search for poses with the learned potential PET-MAD-S 1.6.0 and D3 (113 atoms): 1,620 s on 16 vCPUs (AMD EPYC).", "r²SCAN+rVV10 first steps from several poses in the DFT code, 3 runs (113 atoms): 420 to 1,199 s each on 8 vCPUs (AMD EPYC).", "r²SCAN+rVV10 relaxation, 3 runs (113 atoms): 91 to 118 s each on 8 vCPUs (AMD EPYC).", "r²SCAN+rVV10 forces at displaced structures, for vibrations, in the DFT code (113 atoms): 2,498 s on 8 vCPUs (AMD EPYC).", "run in the DFT code that needed more memory, 2 runs: 558 to 671 s each on 8 vCPUs (AMD EPYC).", "r²SCAN+rVV10 single point (113 atoms): 356 s on 16 vCPUs (AMD EPYC).", "r²SCAN+rVV10 single point, 3 runs (113 atoms): 491 to 639 s each on 8 vCPUs (AMD EPYC, Intel Xeon).", "rev-vdW-DF2 relaxation (113 atoms): 148 s on 8 vCPUs (AMD EPYC).", "rev-vdW-DF2 single point (113 atoms): 133 s on 8 vCPUs (AMD EPYC).", "vdW-DF2 relaxation (113 atoms): 790 s on 8 vCPUs (AMD EPYC).", "vdW-DF2 single point (113 atoms): 174 s on 8 vCPUs (AMD EPYC)."]}